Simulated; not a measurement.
{"formula": "NiPdO3", "space_group": "R-3", "property": "Bader charges", "method": {"name": "r²SCAN+U (U = 2.4 eV on Ni), with Bader's analysis of the density", "program": "our DFT code", "known_error": "In our tests on over 100 crystals, our DFT code's and VASP's mean charges of an element differed by 0.01 e in the median, and by about 0.3 e at most, in perchlorates, where our DFT code's match a calculation with all the electrons."}, "notes": ["A Bader charge is not an oxidation state: in a salt it's usually smaller, and in an alloy it also counts how the atoms share the space.", "Our own script averages the atoms' charges, and gives any maximum of the density on a bond between two like atoms of a non-metal or metalloid to those atoms.", "The remaining notes are on the crystal's structure and ground state.", "In our tests on oxides of divalent Mn or Ni, the gap in r²SCAN with a U was mostly too narrow, by up to 1.8 eV.", "r²SCAN+U can choose the wrong magnetic order, or give one to a crystal that really has none."], "structure": {"cell": {"a": 5.096, "c": 13.755}, "sites": [["Ni", "6c", 0, 0, 0.1434], ["Pd", "6c", 0, 0, 0.3429], ["O", "18f", 0.0071, 0.3076, 0.2507]], "relaxed_in": "r²SCAN+U (U = 2.4 eV on Ni)", "starting_structure": "a guess, made by putting other elements into another crystal's structure, and relaxing or resizing it with learned potentials"}, "values": {"mean_charges_e": {"Ni": 1.38, "Pd": 1.48, "O": -0.95}, "mean_basin_volumes_Å3": {"Ni": 8.8, "Pd": 10.9, "O": 10.6}}, "ground_state": {"method": "r²SCAN+U", "program": "our DFT code", "energy_above_hull_meV_per_atom": 0, "magnetic_order": "antiferromagnetic"}, "run_times": {"this_property": ["Our DFT code, r²SCAN+U single point with Bader charges (10 atoms, 432 k-points, spin-polarised): 17 s on 16 vCPUs (AMD EPYC)."]}}